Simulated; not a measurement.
{"formula": "Ba3MgNb2O9", "space_group": "P-3m1", "property": "the electronic and static permittivities, Born charges and optical vibrations at Γ", "method": {"name": "the dielectric response, starting from the crystal as relaxed in HSE06", "program": "our DFT code", "run_in": "HSE06", "as_run": ["Our DFT code calculated the response to a field and the vibrations at Γ by perturbation theory in HSE06, for the relaxed crystal. The force constants come from a coarser k-mesh than usual, and are corrected by the change that r²SCAN shows between the two."], "by_quantity": ["birefringence: HSE06, of the electrons alone, at long wavelengths; in size", "refractive index: HSE06, of the electrons alone, at long wavelengths"], "in_general": "Perturbation theory gives the electronic permittivity and, except in most magnets, the Born charges. Where it can't take the ground state's functional, another stands in. Harmonic vibrations give the ions' part. Against measurements, r²SCAN's electronic permittivity was typically 5% off (HSE06's 2%), at worst 31% high or 66% low, and the top frequency 3%. Across 120 crystals, r²SCAN's static permittivity was typically 4% off below 20, and 21% above. Our DFT code gives the electrons' response and force constants. A repeat uses VASP. Our own scripts take slopes where runs give only forces or Berry phases, impose symmetry and sum rules, find the modes, and apply Gonze and Lee's formulas."}, "notes": ["Our DFT code calculated the response to a field and the vibrations at Γ by perturbation theory in HSE06, for the relaxed crystal. The force constants come from a coarser k-mesh than usual, and are corrected by the change that r²SCAN shows between the two."], "structure": {"cell": {"a": 5.77, "c": 7.083}, "sites": [["Ba", "1a", 0, 0, 0], ["Ba", "2d", "1/3", "2/3", 0.3329], ["Mg", "1b", 0, 0, 0.5], ["Nb", "2d", "1/3", "2/3", 0.8215], ["O", "3e", 0.5, 0, 0], ["O", "6i", 0.1725, 0.8275, 0.6755]], "relaxed_in": "HSE06", "starting_structure": "a measured one from the Crystallography Open Database"}, "values": {"electronic_permittivity": 4.24, "static_permittivity": 41.8, "refractive_index": 2.059, "birefringence": 0.029, "lowest_optical_vibration_at_Γ_in_cm⁻¹": 97, "highest_vibration_at_Γ_without_the_longitudinal_shift_in_cm⁻¹": 806, "highest_vibration_at_Γ_with_the_longitudinal_shift_in_cm⁻¹": 809}, "notes_on_the_results": {"notes": ["Electronic permittivity ε∞, with the ions held: 4.28 in the plane of a and b and 4.16 along c, with a mean of 4.24. Well below the gap and above the vibrations, the mean gives a refractive index of 2.059, and the birefringence is 0.029, with the lower index for a field along c.", "Born charges in e, as means over directions: Ba1 +2.73 (principal values +2.07, +3.06 and +3.06), Ba2 +2.78, Mg +2.81, Nb +6.49, O1 −2.92 (principal values −5.07, −1.87 and −1.81), O2 −2.56 (principal values −3.69, −1.99 and −1.98).", "Static permittivity, with the ions free and the cell held: 48.7 in the plane of a and b and 28.0 along c, with a mean of 41.8. Of the 37.6 that the ions add to the mean, 14.8 comes from the vibration at 132 cm⁻¹ (kinetic energy 49% O, 41% Ba and 10% Nb), 10.6 from that at 195 cm⁻¹ (56% O and 39% Nb) and 3.42 from that at 270 cm⁻¹ (51% Mg, 34% O and 14% Nb). The lowest vibration that adds 0.1 or more is at 97 cm⁻¹ (95% Ba), and adds 0.77. The polar vibrations' mean frequency, weighted by what each adds and taken over inverse squares, is 156 cm⁻¹.", "Optical vibrations at Γ, without the longitudinal shift, run from 97 to 806 cm⁻¹, and number 42. The lowest one's kinetic energy is 95% Ba, and the highest one's 99% O. With the field that a long polar wave brings, the highest frequency in any direction is 809 cm⁻¹."]}, "run_times": {"this_calculation": ["Our DFT code, HSE06 DFPT Γ-point phonons with their ground state (15 atoms, 18 k-points): 2.5 min on 16 vCPUs (Intel Xeon).", "Our DFT code, r²SCAN DFPT Γ-point phonons with their ground state (15 atoms, 18 k-points): 32 s on 4 vCPUs (Intel Xeon).", "Our DFT code, r²SCAN DFPT Γ-point phonons with their ground state (15 atoms, 4×4×4 k-mesh): 22 s on 16 vCPUs (Intel Xeon).", "Our DFT code, HSE06 single point (15 atoms, 18 k-points): 13 s on 16 vCPUs (AMD EPYC).", "Our DFT code, HSE06 DFPT permittivity and Born charges with their ground state (15 atoms, 18 k-points, 32-point k-mesh for the field's response in a reduced basis, 2×2×2 k-mesh for the exact exchange in that response): 15 min on 16 vCPUs (AMD EPYC).", "Together these used 4.9 vCPU-hours."]}}